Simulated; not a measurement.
{"title": "H₂O replacing I on (*Si)₂(*SiI)SiI, with a second H₂O as the proton's relay, on Si(100)-(2×1), with one I on each dimer atom", "sort": "exchange of an end group", "process": "chemical etching, by neutral molecules or atoms in a vacuum, with no ions, light or solvent", "equation": "(*Si)₂(*SiI)SiI + H₂O(g) + H₂O(g) → (*Si)₂(*SiI)Si(OH) + HI(g) + H₂O(g)", "notation": "A star marks an atom that is bound to the rest of the solid, a dot a dangling bond, and (g) one molecule or atom in the gas.", "surface": "Si(100)-(2×1), with one I on each dimer atom. It was made from the H-ended face, with I in place of each H.", "molecules": ["H₂O, water"], "series": [{"series": "A molecule breaks one of a surface atom's bonds (the etchant: H₂O; the surface: Si(100)-(2×1), with one I on each dimer atom; the site: 1; the bond: to I; the atom's end groups: I; the atom's bonds to the solid: 3)", "what_changes": "the proton's relay", "here": "H₂O"}, {"series": "A molecule breaks one of a surface atom's bonds (the etchant: H₂O; the proton's relay: H₂O; the atom's end groups: I; the atom's bonds to the solid: 3; the kind of bond: an end group's)", "what_changes": "the surface and its site", "here": "Si(100)-(2×1), with one I on each dimer atom; site 1; (*Si)₂(*SiI)SiI; bond to I"}, {"series": "A molecule breaks one of a surface atom's bonds (the etchant: H₂O; the proton's relay: H₂O; the surface: Si(100)-(2×1), with one X on each dimer atom; the site: 1; the bond: to X; the atom's end groups: X; the atom's bonds to the solid: 3)", "what_changes": "the halogen X", "here": "I"}], "method": {"slab": "The slab was cut from the bulk crystal, with 7 atomic layers and an H-capped back. The lowest 2 layers and their H are held. For this record DFT relaxed all but the 32 held atoms of the slab's 80 (Si₅₆H₁₆I₈), in a periodic cell of 10.87 by 10.87 Å at 90° (1.18 nm²) that is 30 Å high. The cell's sides and the held atoms' places were set beforehand, with our DFT code, another plane-wave PAW code.", "dft": "Plane-wave PAW DFT in VASP 6.6.1, with a cutoff of 500 eV, a 2×2 mesh of k-points shifted from Γ by 0.5 and 0.5 of a step, Gaussian smearing of 0.01 eV and a dipole correction. Each gas is one molecule in a box, at the same cutoff. The PAW datasets are VASP's H_GW, I, O_GW_new and Si, whose projectors are applied in real space on slabs. Structures were converged on r²SCAN+rVV10's own forces, to 0.03 eV/Å unless a doubt says otherwise, by our optimiser, in which a learned potential only chooses the next point. Each energy is then a single point from a fresh start, with its total moment held at a whole number. Where a closed shell on a slab had orbitals that polarise easily, or a narrow gap, a start with opposed moments was tried too, and a triplet if that won, if the gap was narrow or, in r²SCAN+rVV10, if one atom had filled and empty levels close together. A molecule with a small gap was tried at other total moments. Other methods began from r²SCAN+rVV10's moments, and on a slab kept an open shell's total. The lowest state is given, and that search can miss a lower one. The values in HSE06-D3(BJ), rev-vdW-DF2 and RPBE are such single points on r²SCAN+rVV10's structures, and not those methods' own minima or saddles. RPBE has no dispersion term, so can put a state that dispersion binds, as it does a large adsorbed molecule, far too high. Short launches in RPBE start each run, seed its spins, and print the charges of r²SCAN+rVV10's orbitals, which they then hold still. Their energies and forces, of which VASP can warn, aren't used. HSE06's exact exchange is on VASP's coarser grid (PRECFOCK = Fast), which by an estimate puts about 1% of such cases off by 0.02 to 0.05 eV, or over 10% of a small value.", "search": "Paths were searched with the potential PET-MAD (PET-MAD-S 1.6, learned from r²SCAN without spin), with D3(BJ) added. From 1 choice of reacting atoms it relaxed 179 poses with the bonds half made, tried to climb from 27 of them to saddles, and drove the bonds from 16 other starts, and found 25 paths, repeats included. 6 of the lowest paths were then tried in DFT. The record gives one that runs downhill from the gas if there is one, and otherwise the lowest, preferring those without side reactions. Each saddle has a negative curvature in DFT, and was followed down on both sides. A lower path, or another reaction altogether, may exist. Any barrier between the gas and the path's start wasn't searched for in DFT. Beside those counts, a second search from 40 new starts, with another learned potential, offered DFT two further paths. The lowest product was also sought by a second search, from new starts.", "clusters": "A value “on a cluster” is the slab's in HSE06-D3(BJ), plus the named method's less HSE06-D3(BJ)'s on H13IO2Si4, which is cut from each structure around the reacting atoms, with H on its 9 cut bonds. A gas is its own cluster. Those runs are PySCF's, all-electron and scalar-relativistic (X2C), with density fitting and no counterpoise correction. The functionals are in x2c-TZVPPall with added diffuse functions, and the VV10 and rVV10 terms are evaluated on densities that were converged without them. CCSD(T) is on restricted Hartree–Fock orbitals in x2c-TZVPPall, with a frozen core, and without the empty natural orbitals that MP2 and HSE06 hardly fill. MP2 adds those orbitals and the step to x2c-QZVPPall with diffuse functions, without extrapolating. Whatever the cluster leaves out, such as most of a molecule's binding by dispersion, stays the hybrid's. As a test of the cut, the change from r²SCAN+rVV10 to HSE06-D3(BJ) in the barrier differs by 0.01 eV between cluster and slab, or 1% of that value. In six steps of deposition, ωB97M-V's values on a cluster lay a mean 0.07 eV (6%) from its values on the whole slab in our DFT code, mostly binding more, and 0.19 eV (25%) for one adsorption.", "zero_point_terms": "They are harmonic, from the vibrations of 11 atoms at and around the reacting bonds, with all the others held. DFT's are from central differences of 0.03 Å, which soften the turning of an X–H, so that a free H₂'s or HF's reads up to about 200i cm⁻¹. "}, "known_errors": ["Where 17 saddles from the same search were set against experiments, mostly for small molecules on silicon and metals, r²SCAN+rVV10's energy from the gas was off by 0.38 eV on average (70% of their mean size), and too low in 16. Against seven measured activation energies of eliminations from silanes, halodisilanes and germanes in the gas, r²SCAN+rVV10 with zero-point terms was off by 0.18 eV on average (8%), and missed our mark on the changes between like reactions (0.28 eV off, or about 100% of their mean size). On those molecules ωB97M-V (7%) and CCSD(T) (5%) met our marks. The highest step of one atom's removal didn't predict the measured activation energies of eight whole etches of Si and SiO₂, and missed our mark. Three of those, all by halogens or their atoms, had a stage for which no path to a stable product was found, and the other five were off by 0.8 eV on average (about 80%). These checks, and any counts of repeated searches, are from calculations in our DFT code, another code. The quickest 26 of 28 steps that were searched afresh in both codes had the same sort of outcome, though in one a search found only a part of the path. Their r²SCAN+rVV10 barriers and other energies differed by a mean 0.018 eV (under 2%), and by at most 0.05 eV but for two reaction energies (0.13 and 0.28 eV), whose searches probably found different products. The other 2 weren't compared.", "In a random 44 steps with a whole barrier, a harder search from another seed moved that by a mean 0.04 eV (3%), and lowered no highest saddle by over 0.05 eV, but in two it found only a barrier 0.3 or 0.5 eV (5 or 48%) higher. Of eight with a partial or stray path, it lowered one by 1.05 eV (75% of those barriers' mean). Of 11 with no barrier, it gave a saddle in one. ", "Energies are electronic ones, extrapolated to no smearing, with no zero-point, thermal or entropy terms and no spin–orbit coupling. They hold for this slab and coverage, and the slab's size wasn't varied for this case."], "doubts": ["This face is ideally flat, whereas an etched wafer is rougher.", "Some of these results are doubtful; see the notes after them."], "reacting_bonds": {"mechanism_searched": "The reacting Si atom gains OH, and the I atom from which it parts gains H. The proton goes by way of a second H₂O, which takes it and gives up one of its own.", "site_and_mechanism": "by a relay", "bonds_to_form": ["Si49–O81", "O84–H82", "I73–H85"], "bonds_to_break": ["O81–H82", "O84–H85", "Si49–I73"]}, "outcome": "One saddle was found on the path. After that the new bonds are made, but what leaves had to be dragged off, and fell back when it was let go, so the path's end is no minimum.", "values": [{"quantity": "barrier", "definition": "The energy of the saddle less that of the adsorbed complex. The path itself starts 0.74 eV above the latter, and no barrier between those two was calculated.", "eV": {"r²SCAN+rVV10": 1.02, "CCSD(T) on a cluster": 1.37, "HSE06-D3(BJ)": 1.18, "rev-vdW-DF2": 1.01, "RPBE": 1.77, "ωB97M-V on a cluster": 1.21}, "agreement": "The slab's 3 methods with dispersion span 0.17 eV, or 17% of r²SCAN+rVV10's value.", "zero_point_term_to_add_eV": {"r²SCAN+rVV10": -0.02}}, {"quantity": "saddle's energy from the gas", "definition": "The energy of the saddle less that of the reactants apart. It's negative where the saddle lies below the gas's level.", "eV": {"r²SCAN+rVV10": 0.39, "CCSD(T) on a cluster": 0.83, "HSE06-D3(BJ)": 0.6, "rev-vdW-DF2": 0.45, "RPBE": 1.64, "ωB97M-V on a cluster": 0.65}, "agreement": "The slab's 3 methods with dispersion agree on the sign, and span 0.21 eV, or 54% of r²SCAN+rVV10's value. RPBE, without dispersion, has the same sign as r²SCAN+rVV10.", "zero_point_term_to_add_eV": {"r²SCAN+rVV10": 0.1}}, {"quantity": "adsorption energy", "definition": "The energy of the adsorbed complex less that of the reactants apart. It's negative where the gas binds, before it reacts. Only places near the reacting sites were searched.", "eV": {"r²SCAN+rVV10": -0.63, "CCSD(T) on a cluster": -0.54, "HSE06-D3(BJ)": -0.58, "rev-vdW-DF2": -0.57, "RPBE": -0.13, "ωB97M-V on a cluster": -0.56}, "agreement": "The slab's 3 methods with dispersion agree on the sign, and span 0.06 eV, or 10% of r²SCAN+rVV10's value. RPBE, without dispersion, has the same sign as r²SCAN+rVV10.", "zero_point_term_to_add_eV": {"r²SCAN+rVV10": 0.12}}, {"quantity": "reaction energy", "definition": "The energy of the products apart less that of the reactants apart. It's negative where the step releases energy. The surface after was relaxed from this path's end, and may not be in its lowest form.", "eV": {"r²SCAN+rVV10": -0.1, "CCSD(T) on a cluster": 0.11, "HSE06-D3(BJ)": 0.24, "rev-vdW-DF2": 0.03, "RPBE": -0.44, "ωB97M-V on a cluster": 0.1}, "agreement": "The slab's 3 methods with dispersion disagree on the sign, and span 0.34 eV. RPBE, without dispersion, has the same sign as r²SCAN+rVV10. CCSD(T) on a cluster has the opposite sign to r²SCAN+rVV10. ωB97M-V on a cluster has the opposite sign to r²SCAN+rVV10.", "zero_point_term_to_add_eV": {"r²SCAN+rVV10": -0.08}}], "rate_constants": {"about": "log₁₀ of rates in s⁻¹ over one saddle at one site, by harmonic transition-state theory. Each takes its method's energies, and r²SCAN+rVV10's quantum vibrations of the atoms that the zero-point terms cover, with those under 50 cm⁻¹ raised to that. The spread is that of the methods with dispersion. It isn't the whole error, since tunnelling, other paths, anharmonic motion and the other atoms' entropy are left out. None is given where a barrier is too low for the theory, or from a molecule that the method binds by under 3kT. They haven't been checked against measurements, and aren't rates of growth or etching.", "tables": [{"of": "From the adsorbed complex over the saddle. The molecule can desorb instead, so this doesn't rank gases by how readily they react.", "rates": [{"celsius": 25, "log10_per_second": {"r²SCAN+rVV10": -7.3, "CCSD(T) on a cluster": -13.1, "HSE06-D3(BJ)": -10.1, "rev-vdW-DF2": -7.2, "RPBE": null, "ωB97M-V on a cluster": -10.5}, "spread_in_decades": 5.9}, {"celsius": 250, "log10_per_second": {"r²SCAN+rVV10": -0.9, "CCSD(T) on a cluster": -4.2, "HSE06-D3(BJ)": -2.4, "rev-vdW-DF2": -0.8, "RPBE": null, "ωB97M-V on a cluster": -2.7}, "spread_in_decades": 3.4}, {"celsius": 600, "log10_per_second": {"r²SCAN+rVV10": 2.5, "CCSD(T) on a cluster": 0.5, "HSE06-D3(BJ)": 1.5, "rev-vdW-DF2": 2.5, "RPBE": null, "ωB97M-V on a cluster": 1.4}, "spread_in_decades": 2.0}]}]}, "notes": ["Where two minima follow each other on the path, the saddle between them wasn't located. They can differ in conformation or in bonding.", "A separate search over sites and conformers found no product of this equation alone that lies more than 0.05 eV below this path's."], "states": {"about": "All of these are r²SCAN+rVV10's, unless a key names another method. An atom's number is its place in the cell, and a bonded neighbour is any atom within about 1.3 times the sum of the covalent radii, which at a saddle can be a mere contact. Energies count from the surface before the step, with any arriving gas far away. An imaginary wavenumber is from DFT's curvature along a direction that the optimiser's model gave, so its size is roughly a lower limit. Stiff vibrations are the harmonic ones above 1300 cm⁻¹, of the atoms around the reacting bonds alone. A slab's gap and edges are those of the whole thin slab at its k-points, surface states and underside included, so they aren't the material's own. Those points omit Γ, so they can overstate even the slab's gap, and serve only to compare states. Where a molecule has no bound empty level, its LUMO is a state of its box. The dipole is the whole cell's, and is positive where its positive end is on top. Bader's charges are left out where their basins were doubtful, and on a slab with covalent bonds between like atoms, where their signs can mislead. Hirshfeld's are on another scale, and are usually several times smaller. ", "in_order": [{"state": "the surface before the step", "is": "a minimum", "lengths_Å": {"Si49–I73": 2.45}, "bonded_neighbours_Å": {"Si49": "Si48 2.33, Si41 2.33, Si52 2.41, I73 2.45", "I73": "Si49 2.45"}, "hirshfeld_charges_e": {"Si49": 0.04, "I73": -0.04}, "gap_eV": {"r²SCAN+rVV10": 1.4, "HSE06-D3(BJ)": 1.85}, "band_edges_from_the_vacuum_eV": {"r²SCAN+rVV10": {"highest_filled": -5.53, "lowest_empty": -4.13}, "HSE06-D3(BJ)": {"highest_filled": -5.86, "lowest_empty": -4.02}}, "dipole_e_Å": -0.28}, {"state": "the first arriving gas", "is": "a molecule of H₂O", "lengths_Å": {"O81–H82": 0.96}, "stiff_vibrations_per_cm": [1629, 3778, 3882], "bonded_neighbours_Å": {"O81": "H82 0.96, H83 0.96", "H82": "O81 0.96"}, "hirshfeld_charges_e": {"O81": -0.31, "H82": 0.15}, "homo_lumo_gap_eV": {"r²SCAN+rVV10": 7.19, "HSE06-D3(BJ)": 7.95}}, {"state": "the second arriving gas", "is": "a molecule of H₂O", "lengths_Å": {"O84–H85": 0.96}, "stiff_vibrations_per_cm": [1629, 3778, 3882], "bonded_neighbours_Å": {"O84": "H85 0.96, H86 0.96", "H85": "O84 0.96"}, "hirshfeld_charges_e": {"O84": -0.31, "H85": 0.15}, "homo_lumo_gap_eV": {"r²SCAN+rVV10": 7.19, "HSE06-D3(BJ)": 7.95}}, {"state": "the adsorbed complex", "is": "a minimum off the path, the lowest that was found with the gas whole, which may lie at another site", "energy_eV": -0.63, "lengths_Å": {"O84–H82": 1.87, "O81–H82": 0.98, "O84–H85": 0.96, "H86–I75": 2.94, "H86–I80": 3.02}, "stiff_vibrations_per_cm": [1626, 1652, 3532, 3688, 3819, 3833], "bonded_neighbours_Å": {"I75": "Si51 2.45", "I80": "Si56 2.47", "O81": "H83 0.96, H82 0.98", "H82": "O81 0.98", "O84": "H85 0.96, H86 0.97", "H85": "O84 0.96", "H86": "O84 0.97"}, "hirshfeld_charges_e": {"I75": 0.0, "I80": -0.02, "O81": -0.32, "H82": 0.09, "O84": -0.26, "H85": 0.15, "H86": 0.1}, "gap_eV": {"r²SCAN+rVV10": 1.39, "HSE06-D3(BJ)": 1.84}, "dipole_e_Å": -0.24}, {"state": "the path's start", "is": "a minimum", "energy_eV": 0.11, "lengths_Å": {"Si49–O81": 2.0, "O84–H82": 1.46, "I73–H85": 2.99, "O81–H82": 1.03, "O84–H85": 0.98, "Si49–I73": 2.58}}, {"state": "the saddle", "is": "a saddle", "energy_eV": 0.39, "lengths_Å": {"Si49–O81": 1.74, "O84–H82": 1.11, "I73–H85": 2.27, "O81–H82": 1.29, "O84–H85": 1.02, "Si49–I73": 3.32}, "angles_deg": {"H82–O81–Si49": 113, "I73–Si49–O81": 72, "O81–H82–O84": 161, "H85–O84–H82": 98, "O84–H85–I73": 146, "Si49–I73–H85": 70}, "stiff_vibrations_per_cm": [1375, 1591, 1789, 2744, 3342, 3386], "bonded_neighbours_Å": {"Si49": "O81 1.74, Si41 2.35, Si48 2.35, Si52 2.47", "I73": "none", "O81": "H83 0.98, Si49 1.74", "H82": "O84 1.11", "O84": "H86 0.98, H85 1.02, H82 1.11", "H85": "O84 1.02"}, "hirshfeld_charges_e": {"Si49": 0.14, "I73": -0.31, "O81": -0.22, "H82": 0.09, "O84": -0.16, "H85": 0.09}, "gap_eV": {"r²SCAN+rVV10": 1.3, "HSE06-D3(BJ)": 1.76}, "dipole_e_Å": -0.45}, {"state": "intermediate 1", "is": "a minimum", "energy_eV": -0.88, "lengths_Å": {"Si49–O81": 1.68, "O84–H82": 1.01, "I73–H85": 1.99, "O81–H82": 1.63, "O84–H85": 1.14, "Si49–I73": 5.92}, "stiff_vibrations_per_cm": [1468, 1662, 2976, 3374, 3662], "bonded_neighbours_Å": {"Si49": "O81 1.68, Si48 2.34, Si41 2.35, Si52 2.41", "I73": "H85 1.99", "O81": "H83 0.98, Si49 1.68", "H82": "O84 1.01", "O84": "H86 0.97, H82 1.01, H85 1.14", "H85": "O84 1.14, I73 1.99"}, "hirshfeld_charges_e": {"Si49": 0.15, "I73": -0.32, "O81": -0.26, "H82": 0.12, "O84": -0.13, "H85": 0.07}, "gap_eV": {"r²SCAN+rVV10": 1.28, "HSE06-D3(BJ)": 1.74}, "dipole_e_Å": -0.85}, {"state": "the path's end", "is": "no minimum, but the point to which the atoms were dragged", "energy_eV": -0.7, "lengths_Å": {"Si49–O81": 1.65, "O84–H82": 0.97, "I73–H85": 1.66, "O81–H82": 2.67, "O84–H85": 1.77, "Si49–I73": 6.64}}, {"state": "the surface after the step", "is": "a minimum", "lengths_Å": {"Si49–O81": 1.64}, "stiff_vibrations_per_cm": [3683], "bonded_neighbours_Å": {"Si49": "O81 1.64, Si48 2.34, Si41 2.35, Si52 2.41", "O81": "H83 0.97, Si49 1.64"}, "hirshfeld_charges_e": {"Si49": 0.15, "O81": -0.3}, "gap_eV": {"r²SCAN+rVV10": 1.36, "HSE06-D3(BJ)": 1.81}, "band_edges_from_the_vacuum_eV": {"r²SCAN+rVV10": {"highest_filled": -5.46, "lowest_empty": -4.1}, "HSE06-D3(BJ)": {"highest_filled": -5.8, "lowest_empty": -3.99}}, "dipole_e_Å": -0.27}, {"state": "the first leaving gas", "is": "a molecule of HI", "lengths_Å": {"I73–H85": 1.61}, "stiff_vibrations_per_cm": [2341], "bonded_neighbours_Å": {"I73": "H85 1.61", "H85": "I73 1.61"}, "hirshfeld_charges_e": {"I73": -0.04, "H85": 0.04}, "homo_lumo_gap_eV": {"r²SCAN+rVV10": 5.61, "HSE06-D3(BJ)": 6.2}}, {"state": "the second leaving gas", "is": "a molecule of H₂O", "lengths_Å": {"O84–H82": 0.96}, "stiff_vibrations_per_cm": [1637, 3782, 3886], "bonded_neighbours_Å": {"H82": "O84 0.96", "O84": "H82 0.96, H86 0.96"}, "hirshfeld_charges_e": {"H82": 0.15, "O84": -0.31}, "homo_lumo_gap_eV": {"r²SCAN+rVV10": 7.2, "HSE06-D3(BJ)": 7.96}}]}, "structures": {"about": "Positions in Å of the reacting groups and the atoms that hold them, with the vacuum along +z. The minima and saddles are r²SCAN+rVV10's. The slab is periodic in its plane, so two bonded atoms may be printed a cell apart.", "the path's start": "Si41 4.16 6.65 13.59; Si48 1.44 4.01 13.77; Si49 3.17 5.03 15.04; Si52 4.91 3.27 14.86; I73 3.00 4.67 17.59; O81 1.98 6.61 15.38; H82 1.11 6.23 15.79; H83 2.38 7.20 16.05; O84 -0.07 5.41 16.07; H85 0.18 4.62 16.60; H86 -0.76 5.83 16.62", "the saddle": "Si41 4.17 6.67 13.55; Si48 1.42 3.99 13.78; Si49 3.16 5.06 14.94; Si52 4.91 3.31 14.94; I73 2.98 4.29 18.16; O81 2.26 6.31 15.75; H82 1.15 5.87 16.25; H83 2.78 6.83 16.40; O84 0.36 5.19 16.62; H85 0.91 4.71 17.34; H86 -0.43 5.61 17.01", "the surface after the step": "Si41 4.15 6.73 13.70; Si48 1.41 4.00 13.73; Si49 3.16 5.00 14.92; Si52 4.86 3.29 14.95; O81 2.63 5.43 16.42; H83 3.26 5.92 16.97"}, "notes_on_the_results": {"doubts": ["The layer is crowded, with a I of the reacting atom 3.76 Å from another atom's, and the energies include that strain or its relief.", "The path's start lies 0.74 eV above the adsorbed complex. No path up to it was converged, so a higher saddle may lie there."]}, "run_times": ["search for the step's paths with the learned potential PET-MAD and D3(BJ) (86 atoms): 3,541 s on 16 vCPUs (AMD EPYC).", "starts for a second search with the learned potential PET-MAD and D3(BJ) (86 atoms): 374 s on 8 vCPUs (AMD EPYC).", "searches for saddles and their ends with a learned potential, and not DFT (86 atoms): 217 s on one shared H100.", "single points on a second search's paths with the learned potential PET-MAD and D3(BJ) (86 atoms): 86 s on 4 vCPUs (Intel Xeon).", "search for the lowest product with the learned potential PET-MAD and D3(BJ), 2 runs (83 to 86 atoms): 162 to 165 s each on 16 vCPUs (AMD EPYC).", "first guesses at the step's saddles with the learned potential PET-MAD and D3(BJ) (83 atoms): 449 s on 16 vCPUs (AMD EPYC).", "relaxations with a learned potential, and not DFT (81 atoms): 31 s on one shared H100.", "checks of the proposed structures with the learned potential PET-MAD and D3(BJ) (83 atoms): 39 s on 8 vCPUs (Intel Xeon).", "single points of a molecule or a capped cluster in HSE06-D3(BJ), ωB97M-V, r²SCAN+rVV10, in a triple-zeta basis, in PySCF, 8 runs (2 to 20 atoms): 7 to 190 s each on 8 vCPUs (AMD EPYC, Intel Xeon).", "CCSD(T) of a molecule or a capped cluster in a triple-zeta basis, with MP2 in a quadruple-zeta one, in PySCF, 5 runs (2 to 15 atoms): 5 to 193 s each on 8 vCPUs (AMD EPYC, Intel Xeon).", "CCSD(T) of a molecule or a capped cluster in a triple-zeta basis, with MP2 in a quadruple-zeta one, in PySCF, 3 runs (20 atoms): 600 to 1,065 s each on 16 vCPUs (AMD EPYC)."]}